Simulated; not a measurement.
{"formula": "La3Co4", "space_group": "Immm", "property": "relaxed structure and formation energy", "method": {"name": "r²SCAN", "program": "dft", "known_error": "On magnetic metals in our tests, it missed measured formation enthalpies by 0.08 eV per atom and volumes by 2% on average. Its competing phases and elements may have used any of our builds. Put on one zero, their energies agreed within 0.13 meV per atom in nine of ten, but about one magnetic run in fifty ended in another state."}, "notes": ["A learned potential took the relaxation's first steps, and DFT finished it. No distortion of lower symmetry was looked for, except any that an order of spins or orbitals brings, so the crystal may be unstable against one.", "The hull is built from a list of measured and predicted phases of these elements, in the same method. Most of those were relaxed by a learned potential and then loosely by DFT, which in a few left the potential's cell as it was.", "In our tests the cohesive energies of 22 transition metals missed by 0.4 eV per atom on average, and a compound carries its elements' errors in proportion.", "The states at the Fermi level are averaged over about 0.1 eV.", "A label such as La1 counts that element's sites, in the structure's order.", "The formation energy is relative to double hcp La and ferromagnetic fcc Co (lower in r²SCAN than its usual form).", "Our list of phases has no other structure of this formula, so none was compared.", "r²SCAN puts the magnetic metals Cr, Fe and Co too low in energy beside many of their compounds, so one that has been made can seem unstable, most of all where that element is among its competing phases. In our tests, the formation energies of CoSb, Co₂P, Zr₂Co, HfCo₂, FeGe, FeSi and Cr₃Si lay about 0.1 to 0.2 eV per atom above measured ones, but those of Pt's alloys with Cr or Fe (CrPt₃, FePt, FePt₃ and Fe₃Pt) lay about as far below.", "r²SCAN can give a metal moments that are too large, or that the real one lacks, and can choose the wrong order."], "caution": "Some of these results are doubtful; see the notes after them.", "values": {"formation_energy_eV_per_atom": 0.03, "energy_above_hull_meV_per_atom": 91, "cohesive_energy_eV_per_atom": 4.36, "band_gap_eV": 0.0, "states_at_fermi_level_per_eV_per_atom": 0.31, "unenhanced_sommerfeld_coefficient_mJ_per_K2_per_mol_of_atoms": 0.73, "density_g_per_cm3": 7.06, "volume_Å3_per_atom": 21.92, "magnetic_order": "antiferromagnetic", "kind_of_order_is_decided_in_this_method": true, "net_moment_μB_per_formula_unit": 0.0, "dimensions_of_bonding": 3, "is_polar": false, "nearest_neighbours_Å": {"Co–Co": 2.28, "La–Co": 3.02}, "neighbours": {"La1": "12 Co (4 at 3.14 and 8 at 3.19 Å) and 6 La (4 at 3.82 and 2 at 4.02 Å)", "La2": "7 Co (2 at 3.02, 4 at 3.13 and 1 at 3.23 Å) and 8 La (4 at 3.72, 2 at 3.82 and 2 at 4.02 Å)", "Co1": "3 Co (2 at 2.28 and 1 at 2.33 Å) and 6 La (2 at 3.02 and 4 at 3.19 Å)", "Co2": "2 Co at 2.28 Å (123° apart) and 7 La (4 at 3.13, 2 at 3.14 and 1 at 3.23 Å)"}, "lowest_mixture_of_other_formulas": [{"formula": "LaCo", "space_group": "P6_3/mmc", "share_of_atoms": 0.714, "formation_energy_eV_per_atom": -0.07, "structure_is_from": "our own calculations"}, {"formula": "LaCo3", "space_group": "R-3m", "share_of_atoms": 0.286, "formation_energy_eV_per_atom": -0.036, "structure_is_from": "Alexandria"}], "energy_above_that_mixture_meV_per_atom": 91}, "structure": {"cell": {"a": 4.017, "b": 4.379, "c": 17.447}, "sites": [["La", "2a", 0, 0, 0], ["La", "4j", 0.5, 0, 0.186], ["Co", "4i", 0, 0, 0.4333], ["Co", "4j", 0.5, 0, 0.3709]], "relaxed_in": "r²SCAN", "before_relaxation": {"source": "a calculated one from the Alexandria database", "space_group": "Immm", "cell": {"a": 4.013, "b": 4.184, "c": 17.648}, "sites": [["La", "2a", 0, 0, 0], ["La", "4j", 0.5, 0, 0.1833], ["Co", "4i", 0, 0, 0.434], ["Co", "4j", 0.5, 0, 0.3698]]}}, "notes_on_the_results": {"notes": ["The relaxed crystal is itself among the listed phases, one from Alexandria.", "In its magnetic order, a distortion strains the crystal by up to 0.4% and shifts atoms by up to 0.04 Å, which is averaged out in the structure that is given."]}, "run_times": {"relaxation_and_ground_state": ["The learned potential PET-OMat, first guess at the structure, which DFT may not use (7 atoms): 8 s on 4 vCPUs (Intel Xeon).", "r²SCAN single point, 17 runs: from 13 s (7 atoms, 200 k-points, light settings) to 88 s (7 atoms, 200 k-points, spin-polarised, light settings) on 4 vCPUs (AMD EPYC), summing to 8.0 min.", "r²SCAN single point, 17 runs (spin-polarised): from 11 s (14 atoms, 100 k-points, light settings) to 28 s (14 atoms, 288 k-points) on 16 vCPUs (AMD EPYC), summing to 4.3 min.", "r²SCAN relaxation, 3 runs (spin-polarised): from 21 s (7 atoms, 320 k-points, 8 steps) to 43 s (14 atoms, 144 k-points, 7 steps) on 16 vCPUs (AMD EPYC), summing to 92 s.", "r²SCAN single point with band energies (14 atoms, 288 k-points, bands at 225 k-points, spin-polarised): 68 s on 16 vCPUs (AMD EPYC).", "Together these used 2.4 vCPU-hours."]}}